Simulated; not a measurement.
{"formula": "Sc2CoAl3", "space_group": "P6_3/mmc", "property": "magnetic ground state among collinear orders", "method": {"name": "r²SCAN", "program": "dft", "known_error": "On metals of V to Ni other than oxides and halides in our tests, it told rightly whether a magnet has a net moment or is an antiferromagnet in 82 of 96, made strong magnets' net moments 14% too large on average, and gave moments to 13 of 22 that have no magnetic order. Its competing phases and elements may have used any of our builds. Put on one zero, their energies agreed within 0.13 meV per atom in nine of ten, but about one magnetic run in fifty ended in another state."}, "notes": ["The moments are spins alone, and a site's is that within a sphere whose radius is about 0.4 of its atom's shortest bond.", "Moments that are too large can reverse the polarisation's sign, as they do in iron.", "In our tests r²SCAN made most magnetic metals' net moments too large, a few by over half. A weak moment can be several times too large, and even a large one may not be real."], "caution": "Some of these results are doubtful; see the notes after them.", "structure": {"cell": {"a": 5.268, "c": 8.238}, "sites": [["Sc", "4f", "1/3", "2/3", 0.0564], ["Co", "2a", 0, 0, 0], ["Al", "6h", 0.8358, 0.6716, 0.25]], "relaxed_in": "r²SCAN", "starting_structure": "a calculated one from the Open Quantum Materials Database"}, "values": {"magnetic_order": "ferrimagnetic", "kind_of_order_is_decided_in_this_method": true, "net_moment_μB_per_formula_unit": 0.22, "magnetisation_T": 0.026, "site_moments_μB": {"Sc": 0.22, "Co": -0.61}, "spin_polarisation_at_fermi_level_percent": -7, "list_of_orders": [{"order": "parallel spins on Co", "energy_meV_per_magnetic_atom": 0}, {"order": "spins opposed in all of the Co–Sc pairs at 3.08 Å, none of the Co–Co pairs at 4.12 Å and 1/3 at 5.27 Å (0.2 μB on only half of the Sc)", "energy_meV_per_magnetic_atom": 6.2}, {"order": "spins opposed in all of the Co–Sc pairs at 3.08 Å, half of the Co–Co pairs at 4.12 Å and none at 5.27 Å (0.2 μB on only half of the Sc)", "energy_meV_per_magnetic_atom": 17.8}]}, "ground_state": {"method": "r²SCAN", "program": "dft", "energy_above_hull_meV_per_atom": 0}, "notes_on_the_results": {"notes": ["By their coarse meshes of k-points, the list's energies can be several meV off.", "The polarisation is averaged over about 0.1 eV, and is negative since it favours the minority spin.", "The largest moments, on Co, are outweighed by an opposed spin that is spread over the other atoms and between them.", "This is the lowest state found from eight collinear starts. The list's distances and energies, per Co, are from rougher runs with fewer k-points, on the structure relaxed from parallel spins. The order that ends lowest has all of Co–Sc at 3.08 Å, none of Co–Co at 4.12 Å and none at 5.27 Å opposed. The list leaves out further states, from +18.9 up."]}}